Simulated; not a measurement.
{"formula": "LiPdIn2", "space_group": "Fm-3m", "property": "orbital make-up of the electronic states", "method": {"name": "r²SCAN, with Löwdin's projections of the states", "program": "our DFT code", "known_error": "In our tests on 61 crystals, our DFT code and VASP agreed within 0.05 eV on a centre and 1 point on a share nine times in ten, but another choice of orbitals often changes a share by 10 to 60% of itself, and typically moves a centre by 0.1 eV, or by 0.3 for an early metal's d and 0.7 for a metal's p."}, "notes": ["Our DFT code projects the states on free atoms' orbitals, made orthogonal by Löwdin's method, and our own script averages over energy, so counts and shares are approximate.", "A shell's centre is the mean energy of the middle 80% of its filled states, over all its element's atoms, and its marks are the means around their 10% and 90% points. Its count includes its share of the bonds, so a formally empty shell has one too.", "Energies are from the Fermi level, and states are counted down to −12 eV, or −17 for In 5s and In 5p. A shell may have gaps between its marks, so its centre is a mean and needn't be a level. Weight in a distant band can pull a mark far out, and the centre too.", "Densities of states are of both spins, and are converged to about 5%, except beside narrow peaks and in dips. Those at the Fermi level are averaged over about 0.1 eV, so beside a steep edge they take in its tail.", "The rest of the states lies in shells that aren't named, such as most elements' outer s, or in no orbital, as between the atoms. Most metals' empty p shells aren't projected on, so their neighbours' counts and shares take in part of that weight.", "These states are calculated without spin–orbit coupling, which would split In 5p."], "structure": {"cell": {"a": 6.553}, "sites": [["Li", "4a", 0, 0, 0], ["Pd", "4b", 0.5, 0.5, 0.5], ["In", "8c", 0.25, 0.25, 0.25]], "relaxed_in": "r²SCAN", "starting_structure": "a calculated one from the Materials Project"}, "values": {"filled_shells": {"Pd 4d": {"electrons_per_atom": 9.3, "centre_eV": -3.54, "lower_mark_eV": -4.8, "upper_mark_eV": -2.3}, "In 5s": {"electrons_per_atom": 1.1, "centre_eV": -6.27, "lower_mark_eV": -8.7, "upper_mark_eV": -1.8}, "In 5p": {"electrons_per_atom": 2.3, "centre_eV": -3.37, "lower_mark_eV": -7.2, "upper_mark_eV": -0.7}}, "states_at_the_fermi_level_per_eV_per_atom": 0.25, "mean_states_per_eV_per_atom_in_ranges_from_the_fermi_level": {"−1.5 to 0 eV": 0.3, "−0.3 to 0 eV": 0.24, "0 to 0.3 eV": 0.26, "0 to 1.5 eV": 0.25}, "shares_at_the_fermi_level_percent": {"In 5p": 61, "In 5s": 17, "Pd 4d": 15, "the rest": 7}, "states_at_the_fermi_level_per_eV_per_atom_of_its_element": {"Pd 4d": 0.15, "In 5s": 0.084, "In 5p": 0.3}}, "ground_state": {"method": "r²SCAN", "program": "our DFT code", "energy_above_hull_meV_per_atom": 7, "magnetic_order": "none"}, "notes_on_the_results": {"notes": ["Within 1.5 eV of the Fermi level the density of states, per eV and atom and averaged over about 0.1 eV, is highest (0.38) at the lower end of that range. Within 1.5 eV of the Fermi level it is lowest (0.23) at −0.05 eV."]}, "run_times": {"this_property": ["Our DFT code, r²SCAN single point with density of states (4 atoms, 9×9×9 k-mesh, 17×17×17 k-mesh for the density of states): 8 s on 4 vCPUs (AMD EPYC)."]}}